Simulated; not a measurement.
{"formula": "Ca2ZnMnO5", "space_group": "Cmc2_1", "property": "effective masses", "method": {"name": "r²SCAN+U without spin–orbit coupling or phonons, as the bare bands' conductivity masses, averaged over each edge's carriers at 300 K", "program": "The DFT code and BoltzTraP2 26.3.1", "known_error": "We have no test on magnets, whose masses depend strongly on the functional and the U."}, "notes": ["A carrier's mass is the harmonic mean over directions.", "The distance to the next band is the least at one k-point, among the states within 0.1 eV of the edge.", "A density-of-states mass is that of one band with both spins which would hold as many carriers.", "The moments are held in their order, which a real crystal may have lost at 300 K. Another order, even of nearly the same energy, can halve or double a heavy mass.", "Values are capped at 50 mₑ. A heavier mass is only rough, and the interpolation's noise can make it far too light.", "These masses can depend strongly on the U, and with the same U two codes differed by a quarter in one of our tests. Real carriers in such a crystal may hop as small polarons, which are left out.", "Coordinates of k are in the reciprocal axes of the conventional cell.", "The remaining notes are on the crystal's structure and ground state.", "In our tests on oxides, the gap in r²SCAN with a U missed measured ones by 0.5 eV on average, and was about as often too wide as too narrow.", "r²SCAN+U can choose the wrong magnetic order, or give one to a crystal that really has none."], "caution": "Some of these results are doubtful; see the notes after them.", "structure": {"cell": {"a": 3.092, "b": 13.151, "c": 10.286}, "sites": [["Ca", "4a", 0, 0.0853, 0], ["Ca", "4a", 0, 0.1344, 0.3587], ["Zn", "4a", 0, 0.4496, 0.2125], ["Mn", "4a", 0, 0.2263, 0.6311], ["O", "4a", 0, 0.0797, 0.6037], ["O", "4a", 0, 0.2637, 0.0067], ["O", "4a", 0, 0.2905, 0.2472], ["O", "4a", 0, 0.366, 0.6622], ["O", "4a", 0, 0.4978, 0.8813]], "relaxed_in": "r²SCAN+U (U = 1.7 eV on Mn)", "starting_structure": "a calculated one from the Alexandria database"}, "values": {"electron_mass_mₑ": 1.2, "electron_masses_by_direction_mₑ": {"along a": 0.65, "along c": 0.96, "along b": "over 50"}, "electron_density_of_states_mass_mₑ": 2.4, "effective_density_of_conduction_states_at_300_K_per_cm3": 9.1e+19, "conduction_bottom_at": "near k = (0.32, 1, 0)", "distance_to_the_next_conduction_band_of_its_spin_eV": 0.45, "distance_to_the_conduction_bottom_of_the_other_spin_eV": 1.29, "hole_mass_mₑ": 2.3, "hole_masses_by_direction_mₑ": {"along a": 1.3, "along c": 2.8, "along b": 5.5}, "hole_density_of_states_mass_mₑ": 1.6, "effective_density_of_valence_states_at_300_K_per_cm3": 5.1e+19, "valence_top_at": "zone-boundary point k = (0, 1, 0)", "distance_to_the_next_valence_band_of_its_spin_eV": 0.07, "distance_to_the_valence_top_of_the_other_spin_eV": 0.13}, "ground_state": {"method": "r²SCAN+U", "program": "dft", "energy_above_hull_meV_per_atom": 85, "magnetic_order": "ferromagnetic", "kind_of_order_is_decided_in_this_method": false}, "notes_on_the_results": {"notes": ["Electrons, whose edge lies at a point near k = (0.32, 1, 0): 0.65 mₑ along a, 0.96 along c and 130 along b, with a harmonic mean of 1.16. Their density-of-states mass, that of one band with both spins which would hold as many carriers as all their valleys do, is 2.35 mₑ. At the edge's own wavevector, the next band of its spin lies 0.64 eV higher. Among the states within 0.1 eV of the edge, that vertical distance falls to about 0.45 eV. The other spin's edge lies about 1.29 eV higher.", "The gap of these bands, 1.07 eV, is well under HSE06's, 2.33, but HSE06 can overstate the gaps of such compounds, so either may be the nearer.", "The remaining notes are on the crystal's structure and ground state.", "The magnetic order is undecided, since the lowest states are too close to rank with confidence.", "The gap depends on the order: in r²SCAN+U and on the same k-points, another state, with opposed spins and no net moment, has a gap that is 0.06 eV wider."]}, "run_times": {"this_property": ["r²SCAN+U single point with band energies, 7 runs (18 atoms, 192 k-points, spin-polarised): from 20 s (bands at 2 k-points) to 79 s (bands at 320 k-points) on 16 vCPUs (AMD EPYC), summing to 6.0 min.", "BoltzTraP2, band interpolation and Boltzmann transport (18 atoms, 7 bands, 551 irreducible k-points): 18 s on 4 vCPUs (Intel Xeon).", "Together these used 97 vCPU-minutes."]}}